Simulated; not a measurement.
{"formula": "Sr3CoON2", "space_group": "P4/mmm", "property": "electric field gradients and quadrupole couplings", "method": {"name": "r²SCAN", "program": "dft", "known_error": "In our tests on 74 crystals, none a known magnet or with a U, 83 quadrupole couplings lay typically 10% from the measured ones, but small ones can be far off, and in four salts with nearly degenerate d orbitals Fe's Mössbauer splittings were mostly 1.6 to 3 times too large."}, "notes": ["The gradients are for atoms at rest. Vzz is the tensor's principal value of largest size. A coupling is the size of eQVzz/h, for the isotope's tabulated quadrupole moment Q (Stone, IAEA, INDC(NDS)-0833, 2021). A site's number counts its element's sites in the structure's order.", "The gradients are those of the magnetic state, whose order, uneven filling of the orbitals or slight distortion can give a site a gradient or an asymmetry that the structure's symmetry forbids. Where it makes a site's atoms differ, the largest is given. An NQR line leaves out the hyperfine field of that order, which would split it.", "The remaining notes are on the crystal's structure and ground state.", "r²SCAN can choose the wrong magnetic order, or give one to a crystal that really has none."], "caution": "The crystal's structure or ground state is in some doubt; see the notes after the results.", "structure": {"cell": {"a": 3.778, "c": 8.894}, "sites": [["Sr", "1a", 0, 0, 0], ["Sr", "2h", 0.5, 0.5, 0.2824], ["Co", "1b", 0, 0, 0.5], ["O", "1c", 0.5, 0.5, 0], ["N", "2g", 0, 0, 0.3006]], "relaxed_in": "r²SCAN", "starting_structure": "a calculated one, made by putting other elements into a structure from the Materials Project or the Crystallography Open Database and relaxing it with the learned potential PET-OMat"}, "values": {"sites": {"Sr1": {"Vzz_1e21_V_per_m2": -4.04, "asymmetry": 0.02, "isotope": "87Sr", "quadrupole_coupling_size_MHz": 29.8, "highest_NQR_line_MHz": 4.96}, "Sr2": {"Vzz_1e21_V_per_m2": 7.21, "asymmetry": 0.06, "isotope": "87Sr", "quadrupole_coupling_size_MHz": 53.2, "highest_NQR_line_MHz": 8.86}, "Co": {"Vzz_1e21_V_per_m2": -25.9, "asymmetry": 0.04, "Vzz_axis": "along c (towards a neighbouring N)", "isotope": "59Co", "quadrupole_coupling_size_MHz": 263, "highest_NQR_line_MHz": 56.4}, "O": {"Vzz_1e21_V_per_m2": -1.43, "asymmetry": 0.02, "isotope": "17O", "quadrupole_coupling_size_MHz": 0.887, "highest_NQR_line_MHz": 0.266}, "N": {"Vzz_1e21_V_per_m2": -1.9, "asymmetry": 0.04, "isotope": "14N", "quadrupole_coupling_size_MHz": 0.937, "highest_NQR_line_MHz": 0.711}}}, "ground_state": {"method": "r²SCAN", "program": "dft", "energy_above_hull_meV_per_atom": 8, "magnetic_order": "antiferromagnetic"}, "notes_on_the_results": {"notes": ["By Löwdin's projections, Co's d orbitals hold 7.31 electrons, and dxy + dx²−y² − (dxz + dyz)/2 − dz² is +0.05, with z along the axis of Vzz. These counts move charge from anions to cations, so they compare only between sites with like neighbours, and to about 0.03 electron. A positive imbalance makes Vzz more positive, but uneven p orbitals, which aren't counted, often outweigh it.", "The remaining notes are on the crystal's structure and ground state.", "Without a U, the gap in r²SCAN of a compound with moments on an open d shell can be several times too narrow."]}, "run_times": {"this_property": ["r²SCAN single point with electric field gradients (14 atoms, 400 k-points, spin-polarised): 28 s on 16 vCPUs (AMD EPYC).", "r²SCAN single point (14 atoms, 400 k-points, spin-polarised): 33 s on 16 vCPUs (AMD EPYC).", "Together these used 16 vCPU-minutes."]}}